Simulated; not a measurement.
{"formula": "Mg4NiPtIn2", "space_group": "P-6m2", "property": "Bader charges", "method": {"name": "r²SCAN, with Bader's analysis of the density", "program": "our DFT code", "known_error": "In our tests on over 100 crystals, our DFT code's and VASP's mean charges of an element differed by 0.01 e in the median, and by about 0.3 e at most, in perchlorates, where our DFT code's match a calculation with all the electrons."}, "notes": ["Sites are numbered by element in the order of the structure's list, and are given only where an element's atoms differ by 0.05 e or more.", "A Bader charge is not an oxidation state: in a salt it's usually smaller, and in an alloy it also counts how the atoms share the space.", "Our own script averages the atoms' charges, and gives any maximum of the density on a bond between two like atoms of a non-metal or metalloid to those atoms.", "Electrons between the atoms, as in an electride, count as an atom's unless the density has a maximum there.", "The values leave out spin–orbit coupling."], "values": {"mean_charges_e": {"Mg": 1.49, "Ni": -2.18, "Pt": -3.03, "In": -0.37}, "charges_of_unlike_sites_e": {"In1": -0.77, "In2": 0.03}, "mean_basin_volumes_Å3": {"Mg": 7.1, "Ni": 31.1, "Pt": 39.0, "In": 26.9}}, "structure": {"cell": {"a": 4.571, "c": 8.419}, "sites": [["Mg", "2g", 0, 0, 0.325], ["Mg", "2h", "1/3", "2/3", 0.171], ["Ni", "1a", 0, 0, 0], ["Pt", "1d", "1/3", "2/3", 0.5], ["In", "1e", "2/3", "1/3", 0], ["In", "1f", "2/3", "1/3", 0.5]], "relaxed_in": "r²SCAN", "starting_structure": "a calculated one from the Open Quantum Materials Database"}, "ground_state": {"method": "r²SCAN", "program": "our DFT code", "energy_above_hull_meV_per_atom": 27, "magnetic_order": "none"}, "run_times": {"this_property": ["Our DFT code, r²SCAN single point with Bader charges (8 atoms, 726 k-points): 32 s on 4 vCPUs (AMD EPYC)."]}}